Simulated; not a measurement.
{"formula": "Sr2AgAuP2", "space_group": "P-6m2", "property": "relaxed structure and formation energy", "method": {"name": "r²SCAN", "program": "dft", "known_error": "On compounds other than oxides and halides in our tests, it missed measured formation enthalpies by 0.06 eV per atom and volumes by 1.6% on average. Its competing phases and elements may have used any of our builds. Put on one zero, their energies agreed within 0.13 meV per atom in nine of ten, but about one magnetic run in fifty ended in another state."}, "notes": ["A learned potential took the relaxation's first steps, and DFT finished it. No distortion of lower symmetry was looked for, except any that an order of spins or orbitals brings, so the crystal may be unstable against one.", "The values with spin–orbit coupling rest on a further run, with no atom moved. All the others leave it out.", "The hull is built from a list of measured and predicted phases of these elements, in the same method. Most of those were relaxed by a learned potential and then loosely by DFT, which in a few left the potential's cell as it was.", "In our tests the cohesive energies of 22 transition metals missed by 0.4 eV per atom on average, and a compound carries its elements' errors in proportion.", "A label such as P1 counts that element's sites, in the structure's order.", "The formation energy is relative to fcc Sr (ferromagnetic in r²SCAN, unlike the real metal; the moments lower that metal by about 8 meV per Sr atom), fcc Ag, fcc Au and black P (measured enthalpies usually start from red P or else from white P, which lies higher).", "Our list of phases has no other structure of this formula, so none was compared."], "caution": "Some of these results are doubtful; see the notes after them.", "structure": {"cell": {"a": 4.373, "c": 8.411}, "sites": [["Sr", "2g", 0, 0, 0.2501], ["Ag", "1c", "1/3", "2/3", 0], ["Au", "1f", "2/3", "1/3", 0.5], ["P", "1d", "1/3", "2/3", 0.5], ["P", "1e", "2/3", "1/3", 0]], "relaxed_in": "r²SCAN", "before_relaxation": {"source": "a calculated one from the Open Quantum Materials Database", "space_group": "P-6m2", "cell": {"a": 4.402, "c": 8.482}, "sites": [["Sr", "2g", 0, 0, 0.2497], ["Ag", "1c", "1/3", "2/3", 0], ["Au", "1f", "2/3", "1/3", 0.5], ["P", "1d", "1/3", "2/3", 0.5], ["P", "1e", "2/3", "1/3", 0]]}}, "values": {"formation_energy_eV_per_atom": -0.969, "energy_above_hull_meV_per_atom": 2, "cohesive_energy_eV_per_atom": 3.74, "band_gap_eV": 0.0, "states_at_fermi_level_per_eV_per_atom": 0.011, "unenhanced_sommerfeld_coefficient_mJ_per_K2_per_mol_of_atoms": 0.03, "density_g_per_cm3": 6.46, "volume_Å3_per_atom": 23.22, "magnetic_order": "none", "formation_energy_with_spin_orbit_eV_per_atom": -0.973, "band_gap_with_spin_orbit_eV": 0.0, "states_at_fermi_level_with_spin_orbit_per_eV_per_atom": 0.011, "dimensions_of_bonding": 3, "is_polar": false, "nearest_neighbours_Å": {"Ag–P": 2.52, "Au–P": 2.52, "Sr–Au": 3.29}, "neighbours": {"Sr": "3 Au at 3.29 Å, 6 P at 3.29 Å and 3 Ag at 3.29 Å [SrP₆ octahedron, angles 83 to 97°]", "Ag": "3 P at 2.52 Å and 6 Sr at 3.29 Å [AgP₃ trigonal plane]", "Au": "3 P at 2.52 Å and 6 Sr at 3.29 Å [AuP₃ trigonal plane]", "P1": "3 Au at 2.52 Å and 6 Sr at 3.29 Å", "P2": "3 Ag at 2.52 Å and 6 Sr at 3.29 Å"}, "lowest_mixture_of_other_formulas": [{"formula": "SrAgP", "space_group": "P6_3/mmc", "share_of_atoms": 0.5, "formation_energy_eV_per_atom": -0.89, "structure_is_from": "the Materials Project"}, {"formula": "SrAuP", "space_group": "P6_3/mmc", "share_of_atoms": 0.5, "formation_energy_eV_per_atom": -1.051, "structure_is_from": "the Materials Project"}], "energy_above_that_mixture_meV_per_atom": 2}, "notes_on_the_results": {"notes": ["The states at the Fermi level are averaged over about 0.1 eV. The mesh of k-points doesn't resolve so few, so they and the Sommerfeld coefficient are only rough.", "Through its 6 P, Sr shares faces with 2 Sr, edges with 6 Sr, 3 Ag and 3 Au, and corners with 12 Sr (Sr–P–Sr 135°), 3 Ag and 3 Au. Through its 3 P, Ag shares edges with 6 Sr, and corners with 6 Sr and 6 Ag (Ag–P–Ag 120°). Through its 3 P, Au shares edges with 6 Sr, and corners with 6 Sr and 6 Au (Au–P–Au 120°).", "No lower state came from starting with parallel spins.", "It has no gap, as the valence and conduction bands overlap, by at least 0.32 eV.", "With spin–orbit coupling it has no gap, as the valence and conduction bands overlap by at least 0.28 eV. Without it there is none, as they overlap by at least 0.32 eV. The two overlaps come from different k-points, so a change in them needn't all be the coupling's."]}, "run_times": {"relaxation_and_ground_state": ["The learned potential PET-MAD, first guess at the structure, which DFT may not use (6 atoms): 13 s on 4 vCPUs (AMD EPYC).", "r²SCAN single point, 5 runs (6 atoms): from 8 s (320 k-points, light settings) to 16 s (726 k-points) on 4 vCPUs (AMD EPYC), summing to 63 s.", "r²SCAN relaxation (6 atoms, 405 k-points, 4 steps): 20 s on 4 vCPUs (AMD EPYC).", "r²SCAN single point with band energies, 2 runs (6 atoms, 405 k-points): 13 s (bands at 6 k-points) and 29 s (bands at 147 k-points) on 4 vCPUs (AMD EPYC).", "r²SCAN single point with band energies (6 atoms, 405 k-points, bands at 412 k-points): 13 s on 16 vCPUs (AMD EPYC).", "r²SCAN single point with density of states (6 atoms, 196 k-points, 1,568-point k-mesh for the density of states): 18 s on 4 vCPUs (AMD EPYC).", "r²SCAN+SOC single point with density of states (6 atoms, 196 k-points, 1,568-point k-mesh for the density of states): 25 s on 16 vCPUs (AMD EPYC).", "r²SCAN+SOC single point with band energies (6 atoms, 196 k-points, bands at 10 k-points): 22 s on 4 vCPUs (AMD EPYC).", "Together these used 22 vCPU-minutes."]}}